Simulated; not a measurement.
{"title": "Selective deposition: a molecule's loss from a full layer of hexyne [3-hexyne] on bare C54-TiSi₂(001), by H₂ [hydrogen]", "notation": "A star marks what is bound to the surface. Where an atom or a bond is called the face's, it may be the layer's.", "scope": "Only a few sorts of loss were searched, and “the by-product” is whatever leaves the layer. The co-reactant has to react within the layer. Any that splits elsewhere on the metal and diffuses in is left out. No other isomer of what leaves was searched.", "series": [{"series": "Selective deposition: a molecule's loss from a layer of hexyne [3-hexyne] on each surface, by H₂ [hydrogen]", "what_changes": "the surface"}, {"series": "Selective deposition: a molecule's loss from a layer of each inhibitor on bare C54-TiSi₂(001), by H₂ [hydrogen]", "what_changes": "the inhibitor"}, {"series": "Selective deposition: a molecule's loss from a layer of hexyne [3-hexyne] on bare C54-TiSi₂(001), by each co-reactant", "what_changes": "the co-reactant"}], "method": {"slab": "The slab was cut from the bulk crystal, with 4 atomic layers. The lowest 2 are held at the bulk's places. It carries a layer of C₆H₉ and H from hexyne, held by C–Si and C–Ti bonds (hexyne → C₆H₉* + H*), with 4 in the cell, or 2.6 per nm². Learned potentials proposed that packing, and it's full by our own criterion. For each sort of loss up to three molecules were tried, from the half that the potential finds better held (or the nearest pairs, for a disulfide), and the easiest is given. A weaker one may go sooner, and the last ones later. For this record DFT relaxed all but the 48 held atoms of the slab's 160 (Ti₃₂Si₆₄C₂₄H₄₀), in a periodic cell of 12.55 by 12.62 Å at 98° (1.57 nm²) that is 27.5 Å high.", "dft": "Plane-wave PAW DFT, with a cutoff of 510 eV (around which the plane waves fade out), a 2×2 mesh of k-points shifted from Γ by 0.5 and 0.5 of a step, Gaussian smearing of 0.2 eV and a dipole correction. Each gas is one molecule in a box, at the same cutoff. Structures were converged on r²SCAN+rVV10's own forces, to 0.03 eV/Å unless a doubt says otherwise, by our optimiser, in which a learned potential only chooses the next point. Each energy is then a single point with a search for lower electronic states, magnetic ones included. The values in optB88-vdW, rev-vdW-DF2 and RPBE are such single points on r²SCAN+rVV10's structures, and not those methods' own minima or saddles. RPBE has no dispersion term, so can put a state that dispersion binds, as it does a large adsorbed molecule, far too high.", "search_for_poses": "The bound state is the lowest unreacted one that the searches for reactions met, so only places near the reacting sites were tried.", "search_for_reactions": "The sorts of reaction were chosen by rule, from the molecule's groups and the face's sites. Each was searched with the potential PET-MAD (PET-MAD-S 1.6, learned from r²SCAN without spin), with D3(BJ) added, from many docked starts at a few sites of each kind, by climbing from half-made bonds and by driving them. DFT followed the likeliest paths of the likeliest sorts, going by their tops and by how firmly their products are held. A product is its own path's, and a lower one may lie at another site. A saddle has a negative curvature in DFT, and was followed down on both sides. No barrier was searched for between the gas, the bound state and a path's own start. A lower path, or another reaction altogether, may exist.", "warnings": "The optimiser's points go through the program's interface for dynamics, which can warn of a trajectory's energy whenever the search jumps to an unrelated structure. A real change of electronic state at a given structure shows against its single point, and is then listed as a doubt.", "states": "All of these are r²SCAN+rVV10's, unless a key names another method. An atom's number is its place in the cell, and a bonded neighbour is any atom within about 1.3 times the sum of the covalent radii, which at a saddle can be a mere contact. Energies count from the surface before the step, with any arriving gas far away. An imaginary wavenumber is from DFT's curvature along a direction that the optimiser's model gave, so its size is a lower limit. Where a molecule has no bound empty level, its LUMO is a state of its box. A d band's centre is taken from 10 eV below the Fermi level to 5 eV above. The dipole is the whole cell's, and is positive where its positive end is on top. Lists of vibrations hold the other atoms still, and so can give a smaller imaginary one. Positions are those of the molecule and the atoms that hold it, with the vacuum along +z."}, "known_errors": ["This method's transition states missed our check against measurements: r²SCAN+rVV10 put 18 of 19, mostly of small molecules on silicon and metals, lower against the gas than experiments do, and was off by 0.38 eV on average (76% of their mean size, or 3.7 decades in a rate at 250 °C), and rev-vdW-DF2 by 0.30 eV (59%). A second check judged r²SCAN+rVV10's mean errors by pass marks that we fixed beforehand. Its measurements are mostly of small molecules, and its desorptions mostly of weakly bound ones, near 200 K. The 55 free-energy barriers to desorption from metals were 22% off, mostly too high, which passes, but is no better than guessing one value for all (rev-vdW-DF2 was 30% off, mostly too low, and misses). Without Au and Ag r²SCAN+rVV10's error is 32%, which would miss. The 31 on bare oxides and graphite were 18% off, which passes (rev-vdW-DF2 was 29% off, and misses). The 20 prefactors of desorption were 1.5 decades off, mostly too high, which only just passes, but is no better than guessing one value for all. The 16 free-energy barriers to a first reaction on metals were 26% off, mostly too low, which misses (rev-vdW-DF2 was 26% off, mostly too low, and misses). The 14 free-energy barriers to a layer's decomposition on metals were 51% off, mostly too high, which misses, and is no better than guessing one value for all (rev-vdW-DF2 was 50% off, and misses). The worst was four times too high, in a perfect layer that left its fragments no free site, and 3 more layers gave no value. The 10 chances that a precursor reacts at a collision were 4.2 decades off, too high in 8, which misses, and is no better than guessing one value for all (rev-vdW-DF2 was 4.0 decades off, too high in 8, and misses). About half of those references are our estimates from the dose that saturates a face, whereas the calculation is for its best site. The 12 chances that H₂ or CH₄ reacts at a collision with a metal were 1.6 decades off, too high in 12, which passes (rev-vdW-DF2 was 1.0 decades off, too high in 10, and passes). The 43 full layers' densities were 27% off, which misses. On metals the outcome was right for 42 of 43 molecules that react on heating, and 18 of 27 that leave whole, which misses. Another 5 of its slowest cases hadn't ended. No rate was checked for a precursor of Mo, Ru or Hf, on a native oxide, or for any precursor on a layer.", "Outside the rates, energies are electronic ones, extrapolated to no smearing, with no zero-point, thermal or entropy terms and no spin–orbit coupling. They hold for this slab and coverage, and the slab's size wasn't varied for this case.", "The layer is one small, perfect patch, and its neighbours' rearranging adds noise to every energy. A molecule beside a gap, a step or an earlier loss may go much sooner. One that has made further bonds to the face or to its neighbours, which this layer leaves out, may go much later.", "These are calculated steps on ideal slabs, and no forecast of whether or where a film grows, even where the methods agree. A rule that we built on such steps called 22 of 50 published cases of selective deposition rightly (44%), where always saying “no selectivity” gets 25.", "The TiSi₂(001) slab isn't in its lowest form. The values here count from the slab as it was prepared, unless they say otherwise. We didn't test whether a state has taken a lower form."], "binding": {"value": {"quantity": "adsorption energy, which is negative where it binds. With its sign turned it's the barrier to desorption, if none lies in the way of adsorption", "eV": {"r²SCAN+rVV10": -0.12, "optB88-vdW": -0.07, "rev-vdW-DF2": -0.09, "RPBE": 0.19}, "agreement": "The slab's 3 methods with dispersion agree on the sign, and span 0.05 eV, or 42% of r²SCAN+rVV10's value. RPBE, without dispersion, has the opposite sign to r²SCAN+rVV10."}, "held_by": "2 bonds between its H and the face's Ti", "shortest_distances_Å": {"its H to the face's Ti": 1.93}, "its_most_stretched_bond": "H–H, by 9%", "states": {"the surface alone": {"bonded_neighbours_Å": {"Ti75": "C148 2.42, Si59 2.52, Si65 2.58, Si85 2.60, Si89 2.64, Si84 2.67, Si83 2.71, Si95 2.73"}, "bader_charges_e": {"Ti75": 1.29}, "work_function_eV": 3.11, "d_band_centres_from_the_fermi_level_eV": {"Ti75": 0.75}, "dipole_e_Å": 0.68}, "the free molecule": {"bonded_neighbours_Å": {"H161": "H162 0.74", "H162": "H161 0.74"}, "bader_charges_e": {"H161": 0.0, "H162": 0.0}, "homo_lumo_gap_eV": {"r²SCAN+rVV10": 10.91}}, "the bound molecule": {"bonded_neighbours_Å": {"Ti75": "H162 1.93, H161 1.95, C148 2.56, Si59 2.57, Si85 2.58, Si65 2.61, Si83 2.67, Si84 2.68, Si89 2.69, Si95 2.72", "H161": "H162 0.81, Ti75 1.95", "H162": "H161 0.81, Ti75 1.93"}, "bader_charges_e": {"Ti75": 1.29, "H161": -0.06, "H162": -0.08, "sum over the atoms from the gas": -0.14}, "work_function_eV": 3.15, "dipole_e_Å": 0.65}}, "vibrations": {"method": "r²SCAN+rVV10, harmonic, with imaginary wavenumbers written as negative", "moving_atoms": "H2", "zero_point_energy_less_the_reactants_eV": 0.14, "wavenumbers_per_cm": [3206, 1400, 827, 511, 481, 312]}, "positions_Å": "Ti75 9.64 5.54 12.46; H161 10.44 5.15 14.19; H162 9.65 5.01 14.32"}, "reactions": [{"sort": "the group's replacement by the co-reactant", "equation": "C₆H₉* + H₂ → hexyne + H*", "reacting_bonds": {"where_the_path's_search_began": "at a TiH bonded to two C, eight Si and two Ti, for the second molecule that was tried", "bonds_to_form": ["H162–C146"], "bonds_to_break": ["H161–H162", "C147–Si91", "C148–Si84"], "pairs_that_the_search_drew_together": ["H161–Ti76"], "bonds_free_to_break_or_stay": ["C146–Ti76", "C147–Ti76", "C148–Ti75"]}, "outcome": "Two saddles were found on the path.", "values": [{"quantity": "barrier, from the bound molecule to the highest saddle", "eV": {"r²SCAN+rVV10": 0.6, "optB88-vdW": 0.62, "rev-vdW-DF2": 0.6, "RPBE": 0.53}, "agreement": "The slab's 3 methods with dispersion span 0.02 eV, or 3% of r²SCAN+rVV10's value."}, {"quantity": "energy of the highest saddle, from the reactants apart", "eV": {"r²SCAN+rVV10": 0.48, "optB88-vdW": 0.56, "rev-vdW-DF2": 0.5, "RPBE": 0.72}, "agreement": "The slab's 3 methods with dispersion agree on the sign, and span 0.08 eV, or 17% of r²SCAN+rVV10's value. RPBE, without dispersion, has the same sign as r²SCAN+rVV10."}, {"quantity": "largest rise to a saddle on the path itself, between the two states that give it in r²SCAN+rVV10", "definition": "The energy of saddle 2 less that of intermediate 1. It's the path's largest rise from a minimum to a later saddle.", "eV": {"r²SCAN+rVV10": 0.84, "optB88-vdW": 0.7, "rev-vdW-DF2": 0.69, "RPBE": 0.63}, "agreement": "The slab's 3 methods with dispersion span 0.15 eV, or 18% of r²SCAN+rVV10's value."}, {"quantity": "reaction energy with all the products on the surface, from the reactants apart", "eV": {"r²SCAN+rVV10": -0.39, "optB88-vdW": -0.28, "rev-vdW-DF2": -0.29, "RPBE": -0.17}, "agreement": "The slab's 3 methods with dispersion agree on the sign, and span 0.11 eV, or 28% of r²SCAN+rVV10's value. RPBE, without dispersion, has the same sign as r²SCAN+rVV10."}, {"quantity": "reaction energy with the by-product in the gas, from the reactants apart", "eV": {"r²SCAN+rVV10": 1.75, "optB88-vdW": 1.8, "rev-vdW-DF2": 1.7, "RPBE": -0.06}, "agreement": "The slab's 3 methods with dispersion agree on the sign, and span 0.10 eV, or 6% of r²SCAN+rVV10's value. RPBE, without dispersion, has the opposite sign to r²SCAN+rVV10."}, {"quantity": "desorption energy of the by-product, which includes the surface's relaxation afterwards, with no barrier searched for", "eV": {"r²SCAN+rVV10": 2.14, "optB88-vdW": 2.08, "rev-vdW-DF2": 2.0, "RPBE": 0.12}, "agreement": "The slab's 3 methods with dispersion agree on the sign, and span 0.14 eV, or 7% of r²SCAN+rVV10's value. RPBE, without dispersion, has the same sign as r²SCAN+rVV10."}], "notes": ["Where two minima follow each other on the path, the saddle between them wasn't located. They can differ in conformation or in bonding."], "states": [{"state": "the path's start", "is": "a minimum", "energy_eV": 0.21, "lengths_Å": {"H162–C146": 2.54, "H161–H162": 0.82, "C147–Si91": 1.88, "C148–Si84": 1.86, "H161–Ti76": 1.91, "C146–Ti76": 2.82, "C147–Ti76": 2.55, "C148–Ti75": 2.36}, "other_bonds_since_the_reactants": "Ti76–H162 formed"}, {"state": "saddle 1", "is": "a saddle", "energy_eV": 0.42, "lengths_Å": {"H162–C146": 1.56, "H161–H162": 0.97, "C147–Si91": 1.87, "C148–Si84": 1.85, "H161–Ti76": 1.81, "C146–Ti76": 2.59, "C147–Ti76": 2.45, "C148–Ti75": 2.37}, "angles_deg": {"H161–H162–C146": 156, "Ti76–C146–H162": 44}, "imaginary_wavenumber_per_cm": 656, "bonded_neighbours_Å": {"Ti75": "C148 2.37, Si59 2.52, Si65 2.56, Si85 2.60, Si89 2.63, Si84 2.65, Si83 2.70, Si95 2.76", "Ti76": "H161 1.81, H162 1.84, H112 1.97, C147 2.45, C146 2.59, 8 Si at 2.60 to 3.14", "Si84": "C148 1.85, Si95 2.42, Si59 2.51, Si96 2.80, Ti80 2.53, Ti52 2.61, Ti75 2.65, Ti76 3.14", "Si91": "C147 1.87, Si87 2.45, Si67 2.55, Si85 2.83, Ti53 2.54, Ti77 2.65, Ti76 2.77", "C146": "H154 1.09, C147 1.42, C145 1.51, Ti76 2.59", "C147": "C146 1.42, C148 1.45, Si91 1.87, Ti76 2.45", "C148": "C147 1.45, C149 1.52, Si84 1.85, Ti75 2.37", "H161": "H162 0.97, Ti76 1.81", "H162": "H161 0.97, Ti76 1.84"}, "bader_charges_e": {"Ti75": 1.29, "Ti76": 1.36, "Si84": 0.4, "Si91": 0.33, "C146": -0.13, "C147": -0.88, "C148": -0.99, "H161": -0.24, "H162": -0.02}, "work_function_eV": 3.05, "dipole_e_Å": 0.73}, {"state": "intermediate 1", "is": "a minimum", "energy_eV": -0.37, "lengths_Å": {"H162–C146": 1.1, "H161–H162": 2.41, "C147–Si91": 1.86, "C148–Si84": 1.88, "H161–Ti76": 1.87, "C146–Ti76": 3.47, "C147–Ti76": 2.52, "C148–Ti75": 3.09}, "bonded_neighbours_Å": {"Ti75": "Si59 2.52, Si65 2.55, Si85 2.59, Si89 2.61, Si83 2.68, Si84 2.70, Si95 2.73", "Ti76": "H161 1.87, H112 1.94, C147 2.52, C148 2.54, 8 Si at 2.53 to 3.04", "Si84": "C148 1.88, Si59 2.45, Si95 2.46, Si96 2.79, Ti52 2.54, Ti80 2.58, Ti75 2.70, Ti76 2.87", "Si91": "C147 1.86, Si87 2.42, Si67 2.65, Si85 2.80, Ti53 2.57, Ti77 2.60, Ti76 2.83", "C146": "H154 1.10, H162 1.10, C147 1.53, C145 1.53", "C147": "C148 1.39, C146 1.53, Si91 1.86, Ti76 2.52", "C148": "C147 1.39, C149 1.52, Si84 1.88, Ti76 2.54", "H161": "Si92 1.67, Ti76 1.87", "H162": "C146 1.10"}, "bader_charges_e": {"Ti75": 1.21, "Ti76": 1.36, "Si84": 0.21, "Si91": 0.35, "C146": 0.06, "C147": -0.89, "C148": -0.91, "H161": -0.66, "H162": -0.02}, "work_function_eV": 3.04, "dipole_e_Å": 0.74, "other_bonds_since_the_reactants": "Ti76–C148 and Si92–H161 formed"}, {"state": "intermediate 2", "is": "a minimum", "energy_eV": -0.07, "lengths_Å": {"H162–C146": 1.11, "H161–H162": 1.66, "C147–Si91": 2.0, "C148–Si84": 2.12, "H161–Ti76": 1.87, "C146–Ti76": 2.73, "C147–Ti76": 2.35, "C148–Ti75": 2.07}, "other_bonds_since_the_reactants": "Si84–C147 and Si92–H161 formed"}, {"state": "saddle 2", "is": "a saddle", "energy_eV": 0.48, "lengths_Å": {"H162–C146": 1.11, "H161–H162": 1.97, "C147–Si91": 2.62, "C148–Si84": 2.7, "H161–Ti76": 1.86, "C146–Ti76": 3.01, "C147–Ti76": 3.14, "C148–Ti75": 2.02}, "angles_deg": {"H161–H162–C146": 174, "Ti76–C146–H162": 34}, "imaginary_wavenumber_per_cm": 97, "bonded_neighbours_Å": {"Ti75": "C148 2.02, C147 2.53, 8 Si at 2.54 to 3.04", "Ti76": "H161 1.86, H112 1.94, 8 Si at 2.52 to 2.93", "Si84": "C147 1.90, Si95 2.45, Si96 2.62, Si59 2.62, Ti80 2.55, Ti52 2.61, Ti75 2.77, Ti76 2.93", "Si91": "Si67 2.47, Si87 2.52, Si85 2.91, Ti53 2.49, Ti76 2.72, Ti77 2.77, Ti75 3.04", "C146": "H154 1.10, H162 1.11, C145 1.52, C147 1.53", "C147": "C148 1.41, C146 1.53, Si84 1.90, Ti75 2.53", "C148": "C147 1.41, C149 1.49, Ti75 2.02", "H161": "Si92 1.67, Ti76 1.86", "H162": "C146 1.11"}, "bader_charges_e": {"Ti75": 1.38, "Ti76": 1.3, "Si84": 0.27, "Si91": -0.45, "C146": 0.06, "C147": -0.91, "C148": -0.45, "H161": -0.65, "H162": -0.08}, "work_function_eV": 3.11, "dipole_e_Å": 0.67, "other_bonds_since_the_reactants": "Si92–H161 formed"}, {"state": "the path's end", "is": "a minimum", "energy_eV": -0.39, "lengths_Å": {"H162–C146": 1.1, "H161–H162": 3.23, "C147–Si91": 3.22, "C148–Si84": 2.85, "H161–Ti76": 1.84, "C146–Ti76": 3.93, "C147–Ti76": 3.84, "C148–Ti75": 2.35}, "bonded_neighbours_Å": {"Ti75": "C148 2.35, C147 2.42, 8 Si at 2.52 to 2.93", "Ti76": "H161 1.84, H112 1.94, 8 Si at 2.51 to 2.82", "Si84": "C147 1.86, Si59 2.47, Si91 2.50, Si96 2.83, Ti76 2.53, Ti52 2.57, Ti75 2.67, Ti80 3.08", "Si91": "Si67 2.47, Si84 2.50, Si87 2.53, Ti53 2.53, Ti76 2.67, Ti77 2.91, Ti75 2.93", "C146": "H154 1.09, H162 1.10, C147 1.52, C145 1.52", "C147": "C148 1.40, C146 1.52, Si84 1.86, Ti75 2.42", "C148": "C147 1.40, C149 1.52, Si95 1.89, Ti75 2.35", "H161": "Si92 1.70, Ti76 1.84", "H162": "C146 1.10"}, "bader_charges_e": {"Ti75": 1.29, "Ti76": 1.29, "Si84": 0.36, "Si91": -0.56, "C146": 0.06, "C147": -0.94, "C148": -0.92, "H161": -0.64, "H162": -0.01}, "work_function_eV": 3.14, "dipole_e_Å": 0.66, "other_bonds_since_the_reactants": "Ti75–C147, Si84–Si91, Si84–C147, Si92–H161 and Si95–C148 formed, and Ti80–Si84 and Si84–Si95 parted"}, {"state": "the surface after the step", "is": "a minimum", "lengths_Å": {"H161–Ti76": 1.87}, "bonded_neighbours_Å": {"Ti75": "8 Si at 2.53 to 2.85", "Ti76": "H161 1.87, H112 1.96, 8 Si at 2.54 to 2.86", "Si84": "Si59 2.43, Si95 2.61, Si91 2.78, Si96 2.81, Ti52 2.55, Ti75 2.61, Ti80 2.71, Ti76 2.77", "Si91": "Si67 2.48, Si87 2.61, Si84 2.78, Si85 2.85, Ti53 2.54, Ti76 2.65, Ti75 2.85, Ti77 2.98", "H161": "Si92 1.70, Ti76 1.87"}, "bader_charges_e": {"Ti75": 1.21, "Ti76": 1.31, "Si84": -0.63, "Si91": -0.62, "H161": -0.65}, "work_function_eV": 3.19, "dipole_e_Å": 0.61, "other_bonds_since_the_reactants": "Si84–Si91 and Si92–H161 formed"}, {"state": "the leaving gas", "is": "a molecule of C₆H₁₀", "lengths_Å": {"H162–C146": 1.09}, "bonded_neighbours_Å": {"C146": "H162 1.09, H154 1.09, C147 1.45, C145 1.53", "C147": "C148 1.21, C146 1.45", "C148": "C147 1.21, C149 1.45", "H162": "C146 1.09"}, "bader_charges_e": {"C146": 0.15, "C147": -0.21, "C148": -0.21, "H162": 0.01}, "homo_lumo_gap_eV": {"r²SCAN+rVV10": 5.93}}], "vibrations_at_its_top": {"method": "r²SCAN+rVV10, harmonic, with imaginary wavenumbers written as negative", "moving_atoms": "C6H11Si3", "zero_point_energy_less_the_reactants_eV": 0.2, "wavenumbers_per_cm": [3121, 3094, 3093, 3075, 3019, 3007, 3005, 2963, 2935, 2821, 1498, 1480, 1479, 1471, 1470, 1430, 1386, 1382, 1319, 1312, 1300, 1283, 1274, 1263, 1246, 1124, 1086, 1081, 1059, 1032, 1001, 933, 823, 775, 750, 653, 601, 511, 439, 428, 411, 365, 306, 293, 270, 259, 255, 248, 237, 220, 209, 192, 184, 164, 144, 126, 115, 105, 64, -89]}, "positions_Å": {"saddle 2": "Ti53 7.22 4.66 10.31; Si67 6.36 7.23 10.28; Ti75 9.52 5.53 12.44; Ti76 5.89 8.54 12.39; Ti77 4.71 3.80 12.54; Si84 8.80 8.20 12.51; Si85 8.02 3.42 12.43; Si87 4.03 6.35 12.32; Si91 6.51 5.89 12.35; Si92 3.40 9.06 12.54; C145 7.49 8.51 15.94; C146 7.10 7.45 14.92; C147 8.21 7.09 13.94; C148 9.28 6.24 14.31; C149 9.66 5.97 15.73; C150 10.74 4.91 15.90; H151 8.30 8.17 16.58; H152 6.63 8.76 16.57; H153 7.81 9.42 15.42; H154 6.76 6.54 15.43; H155 10.01 6.91 16.17; H156 8.77 5.69 16.31; H157 11.66 5.21 15.38; H158 10.42 3.96 15.47; H159 10.99 4.75 16.96; H161 4.54 8.58 13.67; H162 6.17 7.79 14.43", "the surface after the step": "Ti75 9.54 5.53 12.37; Ti76 5.97 8.56 12.40; Si84 8.69 8.00 12.33; Si91 6.73 6.02 12.40; Si92 3.47 9.06 12.58; H161 4.64 8.59 13.72"}, "notes_on_the_results": {"doubts": ["By the path's end, Si84–Si95 parted too. The energies include that."]}}], "rates": {"about": "Rates are by transition-state theory, from each named method's energies on r²SCAN+rVV10's structures, with a value for each temperature. The spread is the range of the methods' logarithms. rev-vdW-DF2 and optB88-vdW are close kin, so their agreement shows little. Gases are ideal, with their translation, rigid rotation, symmetry number and spin. Calculated vibrations are r²SCAN+rVV10's harmonic ones, of the whole molecule and of the surface's light atoms that it engages. A small imaginary one counts as real, and any under 50 cm⁻¹ is raised to that. Every site is taken to cover 0.2 nm², to match the calculated one, to ignore its neighbours and to trap each molecule that strikes it while it's empty. Desorption follows from that by detailed balance. “At once” marks a constant over kT/h, about 10¹³ s⁻¹, where this theory fails and no spread is given. A reaction's rate is how fast an unreacted site is converted for good, if that were its only reaction. A layer's group that leaves as a molecule counts as lost only once it's in the gas. The rate includes the wait for a molecule, so it can't exceed the collisions, and methods that all reach that limit may still differ on the barrier. Tunnelling, other conformers and a weakly bound molecule's free gliding are left out, so the spread isn't the whole error. These are single steps on an ideal face, and not rates of growth.", "celsius": [150, 250, 350, 450], "gas_pressure_Pa": 10, "log10_collisions_with_a_site_per_second": [5.3, 5.2, 5.2, 5.1], "the_whole_molecule": {"vibrations": "calculated", "entropy_of_adsorption_J_per_mol_K_at_250_C_and_1_bar": -120, "desorption": {"log10_rate_constant_per_second": {"r²SCAN+rVV10": ["at once", "at once", "at once", "at once"], "rev-vdW-DF2": ["at once", "at once", "at once", "at once"], "optB88-vdW": ["at once", "at once", "at once", "at once"]}}, "log10_share_of_sites_taken_if_it_did_not_react": {"r²SCAN+rVV10": [-9.7, -9.8, -9.9, -9.9], "rev-vdW-DF2": [-10.1, -10.1, -10.1, -10.1], "optB88-vdW": [-10.3, -10.3, -10.3, -10.3], "spread": [0.6, 0.5, 0.4, 0.4]}}, "reactions": [{"equation": "C₆H₉* + H₂ → hexyne + H*", "vibrations": "calculated", "over_its_transition_state_from_the_bound_molecule": {"log10_prefactor_per_second_at_250_C": 12.5, "arrhenius_activation_energy_eV_at_250_C": {"r²SCAN+rVV10": 0.64, "rev-vdW-DF2": 0.64, "optB88-vdW": 0.67}, "log10_rate_constant_per_second": {"r²SCAN+rVV10": [4.9, 6.3, 7.3, 8.0], "rev-vdW-DF2": [4.9, 6.4, 7.3, 8.1], "optB88-vdW": [4.5, 6.1, 7.1, 7.8], "spread": [0.4, 0.3, 0.2, 0.3]}}, "log10_reverse_rate_constant_per_second": {"r²SCAN+rVV10": [3.4, 5.3, 6.5, 7.5], "rev-vdW-DF2": [4.2, 5.9, 7.1, 7.9], "optB88-vdW": [3.8, 5.6, 6.8, 7.7], "spread": [0.8, 0.6, 0.6, 0.4]}, "desorption_of_its_by_product": {"log10_prefactor_per_second_at_250_C": 20.1, "arrhenius_activation_energy_eV_at_250_C": {"r²SCAN+rVV10": 2.06, "rev-vdW-DF2": 1.92, "optB88-vdW": 2.0}, "log10_rate_constant_per_second": {"r²SCAN+rVV10": [-4.5, 0.2, 3.4, 5.7], "rev-vdW-DF2": [-2.8, 1.6, 4.6, 6.7], "optB88-vdW": [-3.7, 0.8, 3.9, 6.1], "spread": [1.7, 1.4, 1.2, 1.0]}}, "log10_chance_that_a_colliding_molecule_reacts_before_it_leaves": {"r²SCAN+rVV10": [-18.0, -13.7, -10.9, -8.8], "rev-vdW-DF2": [-17.4, -13.3, -10.5, -8.5], "optB88-vdW": [-18.6, -14.2, -11.3, -9.2], "spread": [1.2, 0.9, 0.8, 0.7]}, "log10_rate_per_site_per_second": {"r²SCAN+rVV10": [-12.7, -8.5, -5.7, -3.7], "rev-vdW-DF2": [-12.2, -8.1, -5.3, -3.4], "optB88-vdW": [-13.3, -9.0, -6.1, -4.1], "spread": [1.1, 0.9, 0.8, 0.7]}}]}, "notes_on_the_results": {"doubts": ["This four-layer slab takes a slight (2×1) distortion, which is calculated and not a measured one."]}, "run_times": ["r²SCAN+rVV10 relaxation, with the learned potential PET-MAD choosing the steps, 5 runs (146 to 162 atoms): 169 to 650 s each on 16 vCPUs (AMD EPYC, Intel Xeon).", "r²SCAN+rVV10 single point, with a search for lower electronic states, 11 runs (146 to 162 atoms): 702 to 2,268 s each on 16 vCPUs (AMD EPYC, Intel Xeon).", "r²SCAN+rVV10 relaxation of a molecule in the DFT code, with the learned potential PET-MAD choosing the steps, 2 runs (2 to 16 atoms): 15 to 110 s each on 8 vCPUs (AMD EPYC, Intel Xeon).", "r²SCAN+rVV10 single point of a molecule in the DFT code, with a search for lower electronic states, 2 runs (2 to 16 atoms): 15 to 115 s each on 8 vCPUs (AMD EPYC, Intel Xeon).", "search for the step's paths with the learned potential PET-MAD and D3(BJ) (162 atoms): 12,671 s on 32 vCPUs (AMD EPYC).", "r²SCAN+rVV10 search for saddles and their ends in the DFT code, with the learned potential PET-MAD choosing the steps (162 atoms): 7,186 s on 16 vCPUs (Intel Xeon).", "anneals by molecular dynamics, and relaxations with a learned potential, and not DFT (146 atoms): 65 s on one shared H100.", "rev-vdW-DF2 single point of a molecule in the DFT code, with a search for lower electronic states, 2 runs (2 to 16 atoms): 9 to 28 s each on 8 vCPUs (AMD EPYC).", "optB88-vdW single point of a molecule in the DFT code, with a search for lower electronic states, 2 runs (2 to 16 atoms): 10 to 29 s each on 8 vCPUs (AMD EPYC).", "RPBE single point of a molecule in the DFT code, with a search for lower electronic states, 2 runs (2 to 16 atoms): 5 to 16 s each on 8 vCPUs (AMD EPYC).", "rev-vdW-DF2 single point, with a search for lower electronic states (160 atoms): 333 s on 16 vCPUs (AMD EPYC).", "optB88-vdW single point, with a search for lower electronic states (160 atoms): 729 s on 16 vCPUs (Intel Xeon).", "RPBE single point, with a search for lower electronic states (160 atoms): 921 s on 16 vCPUs (Intel Xeon).", "rev-vdW-DF2 single points on 6 structures in the DFT code, with a search for lower electronic states (162 atoms): 2,569 s on 16 vCPUs (AMD EPYC).", "optB88-vdW single points on 6 structures in the DFT code, with a search for lower electronic states (162 atoms): 6,085 s on 16 vCPUs (Intel Xeon).", "RPBE single points on 6 structures in the DFT code, with a search for lower electronic states (162 atoms): 1,827 s on 16 vCPUs (AMD EPYC).", "r²SCAN+rVV10 force constants by finite differences in the DFT code, 10 runs (146 to 162 atoms): 721 to 5,463 s each on 16 vCPUs (Intel Xeon).", "r²SCAN+rVV10 force constants by finite differences in the DFT code, 2 runs (2 to 16 atoms): 29 to 1,178 s each on 8 vCPUs (AMD EPYC, Intel Xeon)."]}